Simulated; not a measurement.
{"series": "RhCp(CO)2* → Rh(cyclo[CCHCHCHCH])(CO)2* + H* (Cp is cyclopentadienyl, C5H5) on Rh(211)", "what_changes": "the layer that covers the face", "about": "These values are gathered from the members' own records, and the series may have further members that aren't given here. A pair of members is compared in the methods that have both. The methods disagree on it if two put it in opposite orders, each by more than any stated margin, and it's otherwise too close to tell if one is within that margin. Signs are counted likewise. A percentage is null where the mean size is within the margin. Agreement between methods doesn't show that they're right.", "quantities": [{"quantity": "the top above the free molecule, in eV", "methods_and_checks": ["Plane-wave PAW DFT. rev-vdW-DF2 made the structures and vibrations, from starts that learned potentials proposed, and r²SCAN+rVV10, optB88-vdW and RPBE are single points on those structures. optB88-vdW is close kin to rev-vdW-DF2, so their agreement shows little. RPBE has no dispersion, so it binds large fragments too weakly, to the slab and to each other. A star marks what is adsorbed. Energies are electronic, with no zero-point energy unless they say so. PET-MAD ran with D3 dispersion. A covered cell keeps its whole layer, and no barrier to getting through that is counted. Against 15 barriers of small molecules on Ru, Rh, Ir and NiAl, derived from measurements (three are those of functionals that match molecular beams, one of them RPBE), the mean absolute error was 0.41 eV (46% of the mean size) in rev-vdW-DF2, 0.50 (55%) in r²SCAN+rVV10, 0.35 (39%) in optB88-vdW and 0.16 (18%) in RPBE. On average rev-vdW-DF2 put the 7 from the gas 0.56 eV (77%) too low, the 5 splittings on the surface 0.29 eV (31%) too low and the 3 recombinations 0.28 eV (22%) too high. In rev-vdW-DF2, 29 differences between them of over 0.2 eV (0.87 on average) were 58% off, and 86% had the right sign. So rev-vdW-DF2 missed our pass mark (0.2 eV and 25%, with differences under 50% off and 85% right in sign). RPBE met it. Trends between faces are barely tested. No measured case had a halogen, a precursor or a large ligand, or was on Mo or a silicide. That check is of clean faces. Among spectators only two values were checked, water's binding among O on Ru and CO's barrier to burning among O on Rh (with 0.44 of a layer, against the measured 0.5), and the mean absolute error was 0.18 eV (20% of the mean size) in rev-vdW-DF2, 0.33 (37%) in r²SCAN+rVV10, 0.18 (21%) in optB88-vdW and 0.27 (30%) in RPBE. These are too few for a pass."], "members": [{"member": "none", "rev-vdW-DF2": -4.29, "r²SCAN+rVV10": -4.85, "optB88-vdW": -4.08, "RPBE": -1.98}, {"member": "CO*, 13 in the cell, or 7.3 a nm²", "note": "Its own record lists doubts.", "rev-vdW-DF2": -2.42, "r²SCAN+rVV10": -2.99, "optB88-vdW": -2.31, "RPBE": 0.84}, {"member": "O*, 14 in the cell, or 7.9 a nm²", "note": "Its own record lists doubts. ", "rev-vdW-DF2": -1.34, "r²SCAN+rVV10": -1.95, "optB88-vdW": -1.24, "RPBE": 1.44}], "agreement": {"margin": 0.05, "all methods but RPBE": {"on_each_member's_sign": {"agree": 3, "disagree": 0}, "on_each_pair's_order": {"agree": 3, "disagree": 0}}, "all methods": {"on_each_member's_sign": {"agree": 1, "disagree": 2}, "on_each_pair's_order": {"agree": 3, "disagree": 0}}, "r²SCAN+rVV10 against rev-vdW-DF2": {"on_each_member's_sign": {"agree": 3, "disagree": 0}, "on_each_pair's_order": {"agree": 3, "disagree": 0}, "mean_difference": -0.58, "mean_absolute_difference_as_percent_of_the_mean_size": 21.6, "mean_absolute_difference_in_changes_between_members_as_percent_of_their_mean_size": 1.7}, "optB88-vdW against rev-vdW-DF2": {"on_each_member's_sign": {"agree": 3, "disagree": 0}, "on_each_pair's_order": {"agree": 3, "disagree": 0}, "mean_difference": 0.14, "mean_absolute_difference_as_percent_of_the_mean_size": 5.2, "mean_absolute_difference_in_changes_between_members_as_percent_of_their_mean_size": 3.7}, "RPBE against rev-vdW-DF2": {"on_each_member's_sign": {"agree": 1, "disagree": 2}, "on_each_pair's_order": {"agree": 3, "disagree": 0}, "mean_difference": 2.78, "mean_absolute_difference_as_percent_of_the_mean_size": 103.7, "mean_absolute_difference_in_changes_between_members_as_percent_of_their_mean_size": 32.2}}}]}